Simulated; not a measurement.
{"formula": "Y3Ir2Ga2", "space_group": "Pbcm", "property": "plasma frequency and Fermi velocity", "method": {"name": "r²SCAN", "program": "The DFT code and BoltzTraP2 26.3.1", "known_error": "In our tests on 28 metals, its plasma frequencies missed the measured ones by 13% in the median and were mostly too high, most of all in the magnets Fe and FeSn, at 1.7 and 2.6 times the measured."}, "notes": ["BoltzTraP2 interpolated the bands from 1125 irreducible k-points. The sums over the Fermi surface are at 300 K, without spin–orbit coupling. The plasma frequency is Drude's, unscreened. All electrons are taken to have one mean free path λ, which isn't calculated. Correlations that make electrons heavier are left out."], "structure": {"cell": {"a": 5.548, "b": 7.779, "c": 13.641}, "sites": [["Y", "4d", 0.121, 0.238, 0.25], ["Y", "8e", 0.3495, 0.6016, 0.0983], ["Ir", "8e", 0.1489, 0.5347, 0.5932], ["Ga", "4c", 0.1315, 0.25, 0], ["Ga", "4d", 0.378, 0.8951, 0.25]], "relaxed_in": "r²SCAN", "starting_structure": "a calculated one from the Alexandria database"}, "values": {"plasma_frequency_eV": 2.29, "rms_fermi_velocity_1e5_m_per_s": 2.83, "resistivity_times_mean_free_path_1e-16_ohm_m2": 29.4, "lowest_plasma_frequency_eV": 1.79, "highest_plasma_frequency_eV": 2.97, "resistivity_times_mean_free_path_along_best_axis_1e-16_ohm_m2": 19.8, "resistivity_times_mean_free_path_along_worst_axis_1e-16_ohm_m2": 44.2}, "ground_state": {"method": "r²SCAN", "program": "dft", "energy_above_hull_meV_per_atom": 0, "magnetic_order": "none"}, "notes_on_the_results": {"notes": ["The plasma frequency is 2.97 eV along b, 1.91 along a and 1.79 along c, with a root mean square of 2.29. On their own k-mesh, these sums have 0.52 states per eV and atom at the Fermi level.", "The resistivity times λ is 19.8 × 10⁻¹⁶ Ω m² along b, 34.5 along a and 44.2 along c, with a harmonic mean of 29.4."]}, "run_times": {"this_property": ["r²SCAN single point with band energies, 10 runs (28 atoms, 105 k-points): from 42 s (bands at 32 k-points) to 4.8 min (bands at 320 k-points) on 16 vCPUs, summing to 26 min.", "BoltzTraP2, band interpolation and Boltzmann transport, 5 runs (28 atoms): from 2 s (12 bands, 32 irreducible k-points) to 8 s (12 bands, 1,125 irreducible k-points) on 4 vCPUs (AMD EPYC), summing to 19 s.", "Together these used 7.1 vCPU-hours."]}}